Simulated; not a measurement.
{"formula": "BaB5O7F3", "space_group": "Cmc2_1", "property": "spin–orbit splittings at the band edges", "method": {"name": "r²SCAN with spin–orbit coupling", "program": "dft", "known_error": "In our tests on 11 semiconductors with no atom heavier than tellurium, r²SCAN's split-off energies were typically 5% under the measured ones (in Carrier and Wei, arXiv:cond-mat/0403409), while its gaps are usually too narrow, and its spin splittings have had only one test against measurement (Sakano et al., arXiv:1205.3005)."}, "notes": ["The bands, and so the gap, were made self-consistent with spin–orbit coupling, with no atom moved.", "The remaining notes are on the crystal's structure and ground state.", "The gap in r²SCAN is typically 20 to 30% too narrow, by our tests."], "structure": {"cell": {"a": 10.194, "b": 9.026, "c": 8.27}, "sites": [["Ba", "4a", 0, 0.2527, 0], ["B", "4a", 0, 0.327, 0.3905], ["B", "8b", 0.1356, 0.1524, 0.5814], ["B", "8b", 0.2294, 0.2633, 0.3262], ["O", "4a", 0, 0.1995, 0.5112], ["O", "8b", 0.1129, 0.3245, 0.2845], ["O", "8b", 0.1579, 0.2224, 0.7368], ["O", "8b", 0.2388, 0.1867, 0.4683], ["F", "4a", 0, 0.4579, 0.4841], ["F", "8b", 0.1301, -0.0032, 0.6017]], "relaxed_in": "r²SCAN", "starting_structure": "a guess, made by putting other elements into another crystal's structure, and relaxing or resizing it with learned potentials"}, "values": {"r²SCAN_gap_without_the_coupling_eV": 7.28, "r²SCAN_gap_with_the_coupling_eV": 7.28, "valence_top_at": "Γ", "conduction_bottom_at": "Γ", "valence_spin_splitting_meV": 0, "valence_spin_splitting_coefficient_α_eV_Å": "under 0.05", "conduction_spin_splitting_meV": 0, "conduction_spin_splitting_coefficient_α_eV_Å": "under 0.05"}, "ground_state": {"method": "r²SCAN", "program": "dft", "energy_above_hull_meV_per_atom": 2, "magnetic_order": "none"}, "notes_on_the_results": {"notes": ["Without the coupling, neither edge is a threefold level that lies clear of the other bands, so no split-off energy is given.", "Spins at the valence edge: the band's two branches lie within 1 meV of each other. Near Γ they have no splitting that is linear in k, or one with a coefficient under 0.05 eV Å. The fit gives about 0.013, which is too small to be resolved here.", "Spins at the conduction edge: the band's two branches lie within 1 meV of each other. Near Γ they have no splitting that is linear in k, or one with a coefficient under 0.05 eV Å. The fit gives about 0.005, which is too small to be resolved here."]}, "run_times": {"this_property": ["r²SCAN+SOC single point with band energies (32 atoms, 32 k-points, with a search for the band edges over many further k-points): 1.7 min on 16 vCPUs (AMD EPYC)."]}}